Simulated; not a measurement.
{"formula": "SrEuN4", "space_group": "C2", "property": "magnetic ground state among collinear orders", "method": {"name": "r²SCAN", "program": "dft", "known_error": "On compounds whose moments are Eu's in our tests, it told rightly whether a magnet has a net moment or is an antiferromagnet in 40 of 65, gave a net moment to 25 of the 51 antiferromagnets, and gave moments to all 6 that have no magnetic order. Its competing phases and elements may have used any of our builds. Put on one zero, their energies agreed within 0.13 meV per atom in nine of ten, but about one magnetic run in fifty ended in another state."}, "notes": ["The moments are spins alone, and a site's is that within a sphere whose radius is about 0.4 of its atom's shortest bond.", "A label such as N1 counts that element's sites, in the structure's order.", "r²SCAN puts Eu's filled 4f levels too high, which narrows the gap of a compound of divalent Eu or closes it, and its volume can be 5% too small.", "r²SCAN can choose the wrong magnetic order in a metal."], "caution": "Some of these results are doubtful; see the notes after them.", "structure": {"cell": {"a": 6.585, "b": 4.087, "c": 6.679, "beta": 103.98}, "sites": [["Sr", "2a", 0, 0, 0], ["Eu", "2b", 0, 0.5968, 0.5], ["N", "4c", 0.1995, 0.1701, 0.6884], ["N", "4c", 0.2014, 0.441, 0.2087]], "relaxed_in": "r²SCAN", "starting_structure": "a calculated one from the Open Quantum Materials Database"}, "values": {"magnetic_order": "antiferromagnetic", "kind_of_order_is_decided_in_this_method": true, "net_moment_μB_per_formula_unit": 0.0, "site_moments_μB": {"Eu": [6.42, -6.42], "N1": [0.13, -0.13], "N2": [0.17, -0.17, 0.1, -0.1]}, "list_of_orders": [{"order": "the ground state's order (spins opposed in half of the Eu–Eu pairs at 3.87 Å, all at 4.07 Å and all at 6.68 Å)", "energy_meV_per_magnetic_atom": -37}, {"order": "spins opposed in all of the Eu–Eu pairs at 3.87 Å, none at 4.07 Å and all at 6.68 Å", "energy_meV_per_magnetic_atom": -29}, {"order": "spins opposed in all of the Eu–Eu pairs at 3.87 Å, none at 4.07 Å and none at 6.68 Å", "energy_meV_per_magnetic_atom": -17.6}, {"order": "spins opposed in half of the Eu–Eu pairs at 3.87 Å, all at 4.07 Å and none at 6.68 Å", "energy_meV_per_magnetic_atom": -10.9}, {"order": "parallel spins", "energy_meV_per_magnetic_atom": 0}]}, "ground_state": {"method": "r²SCAN", "program": "dft", "energy_above_hull_meV_per_atom": 10}, "notes_on_the_results": {"notes": ["By their coarse meshes of k-points, the list's energies can be several meV off.", "Spins are opposed in half of the Eu–Eu pairs at 3.87 Å and in all at 4.09 Å. The spins form alternating (1 1 −1) layers, 3.2 Å apart.", "This is the lowest state found from ten collinear starts. The list's distances and energies, per Eu, are from rougher runs with fewer k-points, on the structure relaxed from parallel spins. With the two compared states relaxed and with the full k-points, this state lies 41 meV per Eu below parallel spins. The list leaves out further states, from −10.3 up.", "In its magnetic order, a distortion shifts atoms by up to 0.01 Å, which is averaged out in the structure that is given."]}}